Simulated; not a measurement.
{"formula": "YInSe2", "space_group": "R3m", "property": "large polarons", "method": {"name": "r²SCAN+rVV10, by Fröhlich's model and Feynman's solution of it, from the band masses, the Born charges and the vibrations at Γ, with the response to a field in r²SCAN", "program": "dft", "known_error": "In our tests on six simple semiconductors and halides, the electrons' coupling lay within 20% of the value that follows from measurements in five (listed by Devreese, arXiv:cond-mat/0004497) and was half of it in CuCl (whose measured phonon we took from memory), and holes, edges of d or f bands and compounds of Pb, Bi or Po weren't tested."}, "notes": ["Spin–orbit coupling is left out. Where an edge is made of the levels of In or Se, other than s levels, it can change that carrier's mass severalfold, and the other values change with the mass.", "Masses are in electron masses, at the polar phonons' energy from each band edge, and α is the Fröhlich coupling. The model leaves out short-range forces, which can trap a carrier whatever its α.", "Here k is in the reciprocal vectors of the cell that is given."], "caution": "Some of these results are doubtful; see the notes after them.", "structure": {"cell": {"a": 4.089, "c": 23.401}, "sites": [["Y", "3a", 0, 0, 0], ["In", "3a", 0, 0, 0.1694], ["Se", "3a", 0, 0, 0.4019], ["Se", "3a", 0, 0, 0.5967]], "relaxed_in": "r²SCAN+rVV10", "starting_structure": "a calculated one from the Alexandria database"}, "values": {"electron_frohlich_coupling": 1.64, "electron_polaron_binding_meV": 32, "electron_polaron_mass_m_e": 0.65, "hole_frohlich_coupling": 1.17, "hole_polaron_binding_meV": 23, "hole_polaron_mass_m_e": 0.31, "mean_longitudinal_polar_phonon_meV": 19}, "ground_state": {"method": "r²SCAN+rVV10", "program": "dft", "energy_above_hull_meV_per_atom": 54, "magnetic_order": "none"}, "notes_on_the_results": {"notes": ["ε∞ is 8.82 and ε₀ is 34.8, and 1/ε∞ − 1/ε₀, as a mean over directions, is 0.0828. The longitudinal polar modes that screen most lie between 9 and 28 meV. One mean stands for them only roughly.", "Electrons, at the zone-boundary point k = (0, 0.5, 1): the conductivity mass is 0.44, and α uses ⟨√m⟩² = 0.52. Summed over the polar modes, α is 1.64, and with a mean phonon of 19 meV the length √(ħ/2mω) is 19.5 Å. The polaron is bound by 32.1 meV, and its mass is 0.65. With the band's anisotropy, the coupling is taken to add to the polaron's mass as α = 1.97 would in a round band. By direction and band, the masses run from about 0.23 to 1.6 or more, so one mass stands for them only roughly.", "Holes, at the zone-boundary point k = (0, 0, 1.5): the conductivity mass is 0.24, and α uses ⟨√m⟩² = 0.26. Summed over the polar modes, α is 1.17, and with a mean phonon of 19 meV the length √(ħ/2mω) is 27.4 Å. The polaron is bound by 22.7 meV, and its mass is 0.31. With the band's anisotropy, the coupling is taken to add to the polaron's mass as α = 1.30 would in a round band.", "With so narrow a calculated gap, ε∞ and a light band's mass can be far off, and the polarons' values with them.", "The remaining notes are on the crystal's structure and ground state.", "Another structure of this formula, one built by analogy with a form of TlYSe₂, in space group R-3m, lies 20 meV per atom below the crystal.", "At its size, the gap in r²SCAN+rVV10 is typically 20 to 40% too narrow, by our tests, and can be under half the real one."]}, "run_times": {"this_property": ["r²SCAN+rVV10 finite-difference Γ-point phonons with their ground state (4 atoms, 196 k-points): 19 s on 16 vCPUs (Intel Xeon).", "r²SCAN DFPT permittivity and Born charges with their ground state (4 atoms, 196 k-points, further k-points of its own for the field's response): 78 s on 4 vCPUs (Intel Xeon).", "r²SCAN+rVV10 single point with band energies, 2 runs (4 atoms, 242 k-points): 6 s (bands at 98 k-points) and 7 s (bands at 56 k-points) on 4 vCPUs (AMD EPYC).", "Together these used 11 vCPU-minutes."]}}